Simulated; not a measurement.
{"formula": "Nd2Ti2O7", "space_group": "P2_1", "property": "the electronic and static permittivities, Born charges and optical vibrations at Γ", "method": {"name": "the dielectric response, starting from the crystal as relaxed in PBE0", "program": "our DFT code", "run_in": "PBE0", "by_quantity": ["birefringence: PBE0, of the electrons alone, at long wavelengths; in size", "refractive index: PBE0, of the electrons alone, at long wavelengths"], "in_general": "Perturbation theory gives the electronic permittivity and, except in most magnets, the Born charges. Where it can't take the ground state's functional, another stands in. Harmonic vibrations give the ions' part. Against measurements, r²SCAN's electronic permittivity was typically 5% off (HSE06's 2%), at worst 31% high or 66% low, and the top frequency 3%. Across 120 crystals, r²SCAN's static permittivity was typically 4% off below 20, and 21% above. Our DFT code gives the electrons' response and force constants. A repeat uses VASP. Our own scripts take slopes where runs give only forces or Berry phases, impose symmetry and sum rules, find the modes, and apply Gonze and Lee's formulas.", "caveats": ["Our DFT code calculated the response to a field and the vibrations at Γ by perturbation theory in PBE0, for the relaxed crystal. The force constants come from a coarser k-mesh than usual, and are corrected by the change that r²SCAN shows between the two. The field's k-mesh was a little too coarse. So the response is corrected by two thirds of the change that r²SCAN shows from that mesh to a converged one, since HSE06's electronic permittivity changed by about that share in our tests.", "Our PAW files hold the 4f electrons of Nd in the core, as those of a trivalent ion, so its 4f moments and levels are left out unless a method treats that shell by name."]}, "structure": {"cell": {"a": 7.643, "b": 5.475, "c": 13.105, "beta": 98.45}, "sites": [["Nd", "2a", 0.1453, 0, 0.0712], ["Nd", "2a", 0.2294, 0.5978, 0.4112], ["Nd", "2a", 0.2814, 0.1092, 0.6212], ["Nd", "2a", 0.351, 0.5693, 0.8824], ["Ti", "2a", 0.0315, 0.5936, 0.6198], ["Ti", "2a", 0.0726, 0.0679, 0.8202], ["Ti", "2a", 0.414, 0.5594, 0.1746], ["Ti", "2a", 0.472, 0.0953, 0.3777], ["O", "2a", 0.0222, 0.9106, 0.6831], ["O", "2a", 0.0432, 0.3363, 0.5198], ["O", "2a", 0.078, 0.8017, 0.9053], ["O", "2a", 0.1153, 0.3987, 0.7267], ["O", "2a", 0.1298, 0.2842, 0.9278], ["O", "2a", 0.1737, 0.6605, 0.1944], ["O", "2a", 0.2228, 0.0426, 0.3909], ["O", "2a", 0.2728, 0.6846, 0.592], ["O", "2a", 0.3272, 0.0042, 0.8058], ["O", "2a", 0.3735, 0.2779, 0.1126], ["O", "2a", 0.4095, 0.7675, 0.0596], ["O", "2a", 0.4325, 0.4147, 0.3188], ["O", "2a", 0.4675, 0.3372, 0.5218], ["O", "2a", 0.4973, 0.4034, 0.7296]], "relaxed_in": "PBE0", "starting_structure": "a measured one from the Crystallography Open Database"}, "values": {"electronic_permittivity": 4.64, "static_permittivity": 36.0, "refractive_index": 2.154, "birefringence": 0.086, "lowest_optical_vibration_at_Γ_in_cm⁻¹": 59, "highest_vibration_at_Γ_without_the_longitudinal_shift_in_cm⁻¹": 834, "highest_vibration_at_Γ_with_the_longitudinal_shift_in_cm⁻¹": 868}, "notes_on_the_results": {"notes": ["Our DFT code calculated the response to a field and the vibrations at Γ by perturbation theory in PBE0, for the relaxed crystal. The force constants come from a coarser k-mesh than usual, and are corrected by the change that r²SCAN shows between the two. The field's k-mesh was a little too coarse. So the response is corrected by two thirds of the change that r²SCAN shows from that mesh to a converged one, since HSE06's electronic permittivity changed by about that share in our tests. Uncorrected, its mean is 4.60.", "Electronic permittivity ε∞, with the ions held: 4.77 along b, and from 4.40 to 4.75 in the plane of a and c, with a mean of 4.64. Well below the gap and above the vibrations, the mean gives a refractive index of 2.154, and the birefringence is 0.086.", "Born charges in e, as means over directions, with their range over an element's sites: Nd +3.88 to +4.26, Ti +5.31 to +5.47, O −2.92 to −2.52.", "Static permittivity, with the ions free and the cell held: 33.6 along b, and from 25.5 to 49.0 in the plane of a and c, with a mean of 36.0. Of the 31.4 that the ions add to the mean, 4.61 comes from the vibration at 213 cm⁻¹ (kinetic energy 49% O, 39% Ti and 12% Nd). The lowest vibration that adds 0.1 or more is at 59 cm⁻¹ (76% Nd, 13% O and 11% Ti), and adds 1.55. The polar vibrations' mean frequency, weighted by what each adds and taken over inverse squares, is 137 cm⁻¹.", "Optical vibrations at Γ, without the longitudinal shift, run from 59 to 834 cm⁻¹, and number 129. The lowest one's kinetic energy is 76% Nd, 13% O and 11% Ti, and the highest one's 86% O and 14% Ti. With the field that a long polar wave brings, the highest frequency in any direction is 868 cm⁻¹, and that vibration's kinetic energy is 81% O and 19% Ti."]}, "run_times": {"this_calculation": ["Our DFT code, PBE0 DFPT Γ-point phonons with their ground state (44 atoms, 9 k-points): 3.0 h on 32 vCPUs (AMD EPYC).", "Our DFT code, r²SCAN DFPT Γ-point phonons with their ground state, 2 runs (44 atoms): 22 min (9 k-points) and 73 min (18 k-points) on 16 vCPUs (AMD EPYC).", "Our DFT code, PBE0 single point (44 atoms, 6 k-points): 4.4 min on 16 vCPUs (Intel Xeon).", "Our DFT code, PBE0 DFPT permittivity and Born charges with their ground state (44 atoms, 6 k-points): 18 min on 16 vCPUs (Intel Xeon).", "Our DFT code, r²SCAN DFPT permittivity and Born charges with their ground state, 2 runs (44 atoms): 2.6 min (6 k-points) and 14 min (18 k-points, 6×6×6 k-mesh for the field's response in a reduced basis) on 16 vCPUs.", "Together these used 131 vCPU-hours."]}}